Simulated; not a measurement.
{"formula": "Cu2O", "space_group": "Pn-3m", "property": "point defect", "of": {"defect": "Zn on Cu's site"}, "method": {"name": "HSE06 supercell at one k-point, with the atoms relaxed from where r²SCAN left them after a search in PBEsol, and corrected for its size, with r²SCAN's changes of energy in a larger supercell of 120 atoms", "program": "VASP 6.6.1, with our DFT code for the band gap and the permittivities, and pydefect 0.10.1 for the correction", "known_error": "Twenty donors' levels were 0.13 eV from measured ones on average, but the eight deeper than 0.1 eV were 0.3 off and the worst 1.2; those tests had no larger supercell and no relaxation in the hybrid."}, "notes": ["Charges from +1 to −1 were calculated, in a supercell of 54 atoms whose images lie 9.5 Å apart. There, at one mean-value k-point, away from Γ, VASP relaxed eight defect structures with PBEsol, and then, with r²SCAN, the best at each charge that the defect held. A relaxation stops, often at its first step in the second functional, once it is predicted to gain under 4 meV more in the first or 8 meV in the second, and that gain is counted. One that runs out of steps may have up to 50 meV left. The size correction (after Kumagai and Oba) uses a static permittivity of 9.2.", "Only the nearest neighbours are listed, so longer bonds may be left out.", "The remaining notes are on the crystal's structure and ground state.", "r²SCAN binds monovalent Cu in oxides too weakly against divalent Cu and the metal, by about 0.1 eV for each Cu atom in our test against measurement. So it makes Cu₂O unstable against CuO and Cu, though the real one is stable.", "r²SCAN puts Cu's and Ag's filled d levels too high, so such a compound's gap is typically 0.8 to 1.5 eV too narrow, and can close."], "caution": "Some of these results are doubtful; see the notes after them.", "structure": {"origin_choice": 2, "cell": {"a": 4.246}, "sites": [["Cu", "4b", 0, 0, 0], ["O", "2a", 0.25, 0.25, 0.25]], "relaxed_in": "r²SCAN", "starting_structure": "a measured one from the Crystallography Open Database"}, "values": {"host_band_gap_eV": 2.03, "stable_charges": [1, 0, -1], "transition_levels": [{"charges": "+1/0", "above_valence_band_eV": 1.35, "below_conduction_band_eV": 0.68}, {"charges": "0/-1", "above_valence_band_eV": 1.95, "below_conduction_band_eV": 0.08}], "capture_of_a_carrier": {"charge_before": 0, "captures": "hole", "zero_phonon_line_eV": 1.35, "relaxation_energy_eV": 0.29, "mean_phonon_energy_meV": 43, "huang_rhys_factor": null, "classical_barrier_to_nonradiative_capture_eV": 0.98, "emission_peak_if_radiative_eV": 1.06, "emission_width_at_300_K_eV": 0.32}}, "ground_state": {"method": "r²SCAN", "program": "our DFT code", "energy_above_hull_meV_per_atom": 27, "magnetic_order": "none"}, "notes_on_the_results": {"notes": ["VASP then relaxed the perfect cell and three of the defect's structures in HSE06, on the same lattice. The perfect cell's atoms hardly moved. The valence-band top is the perfect cell's highest level, moved by r²SCAN's step from its k-point to the true top, and the gap of 2.0 eV is HSE06's by our DFT code.", "With r²SCAN, VASP also relaxed the states that are stable or nearly so in a larger supercell, of 120 atoms whose images lie 12.7 Å apart, and corrected them likewise. That changed their energies by +0.01 eV at +1, −0.01 eV at 0 and −0.11 eV at −1. HSE06 wasn't run in that cell, and its energies at those charges are given the same changes. A still larger cell might move a level by up to as much again, either way.", "As the Fermi level rises through the gap, the defect's charge goes from +1 to 0, then −1. (+1/0) lies 1.35 eV above the valence-band top and 0.68 eV below the conduction-band bottom. (0/−1) lies 1.95 eV above the valence-band top and 0.08 eV below the conduction-band bottom.", "Counting from the valence-band top, the study from r²SCAN's energies, in the same gap, has (+1/0) at 1.29 eV; (0/−1) at 1.82 eV. Not all of that study's levels are settled.", "At a charge of +1, it has 2 O at 1.84 Å, where Cu had 2 O at 1.84 Å. At a charge of 0, with one unpaired electron and 46% of the atoms' spin on two Cu and one Zn, it has 2 O at 1.95 Å, where Cu had 2 O at 1.84 Å, and lies 0.6 Å off the site. At a charge of −1, it has 2 O at 2.03 Å, where Cu had 2 O at 1.84 Å, and lies 0.6 Å off the site.", "The defect's own relaxation in HSE06 gained 0.01 eV at +1, 0.03 eV at 0 and 0.11 eV at −1.", "At a charge of 0 the defect can capture a hole from the valence-band top, which frees 1.35 eV. The atoms then move, by 6.7 amu^½ Å in mass-weighted distance, and give 0.29 eV to phonons, so the emission peaks at 1.06 eV. By the forces that set off that motion, the phonons' mean energy is 43 meV, and so the Huang–Rhys factor is 6.7. That makes the band 0.26 eV wide at half its height in the cold, and 0.32 eV at 300 K. The two states' parabolas cross 0.98 eV up, which is the classical barrier to capture without light. Any error in HSE06's gap passes into these energies. Stiff modes rule the phonons' mean energy, and far softer ones the atoms' motion, so that Huang–Rhys factor can't be trusted. In our one test, HSE06 put the emission of C in GaN 0.6 eV too low.", "The level (0/−1) lies so near the conduction-band bottom that the charge −1 may not be stable."]}, "run_times": {"this_property": ["Our DFT code, r²SCAN single point (6 atoms, 108 k-points): 4 s on 4 vCPUs (AMD EPYC).", "Our DFT code, HSE06 single point (6 atoms, 256 k-points): 11 s on 16 vCPUs (AMD EPYC).", "Our DFT code, r²SCAN single point with band energies (6 atoms, 256 k-points, bands at 4 k-points): 6 s on 4 vCPUs (AMD EPYC).", "Our DFT code, r²SCAN DFPT Γ-point phonons, permittivity and Born charges with their ground state (6 atoms, 500 k-points, 500-point k-mesh for the density and further k-points of its own for the field's response): 13 s on 16 vCPUs (AMD EPYC).", "pydefect, finite-size charge corrections, 13 runs: 2 to 3 s each on 4 vCPUs, summing to 27 s.", "Its runs, timed or not, include those on the perfect crystal, and the semilocal search for the defect's structures."]}}